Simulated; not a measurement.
{"material": "LaNiPO", "space_group": "P4/nmm (129)", "method": "Plane-wave PAW DFT in our DFT code, on a perfect, fully ordered crystal, which may really be disordered, or stable only at another pressure or temperature. The main method, r²SCAN, relaxed it at 0 K within its space group, and searched its primitive cell for a lower electronic or magnetic state. Its Fermi surface is in r²SCAN, PBEsol, LAK (the meta-GGA of Lebeda, Aschebrock and Kümmel), HSE06 and r²SCAN with spin–orbit coupling, all from that structure and any moments, with no further search. Spin–orbit coupling is left out unless it's named. The interpolated bands were cut into sheets at a row of energies, for a thermal mean at 295 K, and Chambers's formula was summed over the electrons' semiclassical orbits on them, without magnetic breakdown. Except in any section on phonons, the scattering isn't calculated. Every state is assumed to have either the same mean free path λ or the same relaxation time, whose size then cancels from the weak-field Hall coefficient. The Hall tensors for assumed scattering in r²SCAN, PBEsol, LAK, HSE06 and r²SCAN with spin–orbit coupling, at 295 and 0 K, and any bands' parts of them, come instead from further runs, in which our own code summed the weak-field limit of Chambers's formula over the sheets' triangles, with no orbits. Those sheets were cut at the usual accuracy.", "definitions": "The Hall tensor R is that of E = (R B) × J, and is negative for electrons. Its mean is a third of its trace. The Hall density is 1/|eR|, from that mean, and counts the carriers only for a single round pocket. ρλ is the resistivity times an equal path, and its mean is that of the mean conductivity. The Hall mobility is the size of the mean R over the mean resistivity, so in an anisotropic metal it mixes directions. It's left out where the anisotropy is extreme, or puts it above the mobility for every choice of axes. The ballistic conductance is per area of the named plane. x lies along a, y in the plane of a and b, and z at right angles to both.", "tests": "Our tests, as shares of a Hall tensor's largest component (or of 0.5e-10 m³/C, if that is more), for assumed scattering: in the main method, finer meshes and sheets moved about 4,000 metals' tensors at 0 K by a median 0.3%, about one in 100 by over 10%, and the worst by 56%. Our own sum over the triangles stands in for the orbits where the usual sheets failed, where ρλ differs over tenfold between directions, or where the tensors at 0 and 295 K lie very far apart. In PBEsol, VASP with BoltzTraP2 repeated 131 cells of up to 8 atoms within a median 2.5% for equal paths and 5% for equal times, though a tenth were over about 20% off, and the worst 73%. The finer settings moved the mean transverse magnetoresistance at 100 T nm by a median 0.3% of itself and up to 20%, where it's over 0.001%. HSE06's k-mesh is twice as coarse as the others', and neither it nor the phonons' meshes were tested.", "lab_check": "Our Hall coefficients missed their lab check, which was fixed beforehand for equal paths. In 15 nonmagnetic compounds at room temperature, two of them silicides and none an aluminide, the main method's differed from the measured ones by a median 59%, with one sign wrong, and 5 of 14 elements' signs were wrong too. For equal times the compounds' differed by 57%, with no sign wrong. With the phonons' own scattering they differed by 39%, with no sign wrong, in the 14 that gave a value. Most of the measurements are of films or were read off figures, and three doubtful ones were left out. Other studies of three of our worst misses, which we looked for only afterwards, differ from those used by up to tenfold and lie nearer to ours, so these figures may overstate our errors up to twofold.", "doubts": ["Some of these results are doubtful; see the notes after them."], "with_the_phonons'_scattering": "Its phonons weren't calculated, so its stability is unchecked too.", "Hall_coefficient_at_295_K_for_assumed_scattering_1e-10_m3_C": {"r²SCAN": {"equal_mean_free_paths": {"field along a": 0.094, "field along c": -0.937, "mean": -0.25}, "equal_relaxation_times": {"field along a": -4.44, "field along c": -1.07, "mean": -3.31}}, "PBEsol": {"equal_mean_free_paths": {"field along a": 0.129, "field along c": -0.907, "mean": -0.216}, "equal_relaxation_times": {"field along a": -4.52, "field along c": -1.01, "mean": -3.35}}, "LAK": {"equal_mean_free_paths": {"field along a": 0.015, "field along c": -0.965, "mean": -0.311}, "equal_relaxation_times": {"field along a": -4.3, "field along c": -1.15, "mean": -3.25}}, "HSE06": {"equal_mean_free_paths": {"field along a": -0.421, "field along c": -1.05, "mean": -0.63}, "equal_relaxation_times": {"field along a": -2.68, "field along c": -1.01, "mean": -2.12}}, "r²SCAN with spin–orbit coupling": {"equal_mean_free_paths": {"field along a": -0.112, "field along c": -0.95, "mean": -0.391}, "equal_relaxation_times": {"field along a": -4.73, "field along c": -1.15, "mean": -3.54}}}, "its_mean_for_equal_paths": {"sign": "All 5 methods with a value have it negative, though they share that assumption.", "range_across_methods_1e-10_m3_C": 0.414, "as_percent_of_their_mean_size": 120.0}, "from_that_mean": {"r²SCAN": {"sign": "as of electrons", "Hall_density_1e22_per_cm3": 25.0, "Hall_density_per_atom": 4.14}, "PBEsol": {"sign": "as of electrons", "Hall_density_1e22_per_cm3": 28.8, "Hall_density_per_atom": 4.78}, "LAK": {"sign": "as of electrons", "Hall_density_1e22_per_cm3": 20.0, "Hall_density_per_atom": 3.32}, "HSE06": {"sign": "as of electrons", "Hall_density_1e22_per_cm3": 9.91, "Hall_density_per_atom": 1.64}, "r²SCAN with spin–orbit coupling": {"sign": "as of electrons", "Hall_density_1e22_per_cm3": 16.0, "Hall_density_per_atom": 2.64}}, "by_band_in_r²SCAN_for_equal_paths": {"about": "The bands near the Fermi level, upwards in energy, but for those with next to no part. Two that a screw axis sticks together on a face of the zone count as one.", "bands": [{"percent_of_the_conductivity": 46.7, "part_of_the_mean_Hall_coefficient_1e-10_m3_C": 1.06}, {"percent_of_the_conductivity": 53.3, "part_of_the_mean_Hall_coefficient_1e-10_m3_C": -1.31}]}, "magnetoresistance": {"about": "The rise of the resistivity in a field, in % and to no finer than 0.001, for equal paths. It depends only on the field times the path. A mean is over fields and currents along x, y and z. These values have no lab check.", "transverse_mean": {"r²SCAN": {"100 T nm": 0.33, "1000 T nm": 26.0}, "PBEsol": {"100 T nm": 0.34, "1000 T nm": 26.0}, "LAK": {"100 T nm": 0.33, "1000 T nm": 26.0}, "HSE06": {"100 T nm": 0.35, "1000 T nm": 27.0}, "r²SCAN with spin–orbit coupling": {"100 T nm": 0.46, "1000 T nm": 27.0}}, "longitudinal_mean": {"r²SCAN": {"100 T nm": 0.15, "1000 T nm": 8.2}, "PBEsol": {"100 T nm": 0.17, "1000 T nm": 8.7}, "LAK": {"100 T nm": 0.14, "1000 T nm": 8.0}, "HSE06": {"100 T nm": 0.12, "1000 T nm": 6.3}, "r²SCAN with spin–orbit coupling": {"100 T nm": 0.14, "1000 T nm": 4.4}}, "in_r²SCAN_at_100_T_nm": {"field along x": {"current along x": 0.001, "current along y": 0.001, "current along z": 0.8}, "field along y": {"current along x": 0.001, "current along y": 0.001, "current along z": 0.8}, "field along z": {"current along x": 0.2, "current along y": 0.2, "current along z": 0.45}}}, "Fermi_surface": {"r²SCAN": {"rho_lambda_1e-16_ohm_m2": {"along a": 11.4, "along c": 1770.0, "mean": 17.1}, "mean_speed_1e5_m_s": 5.55, "ballistic_conductance_1e15_S_m2": {"(001)": 0.0362, "(100)": 0.581, "(110)": 0.539, "(101)": 0.522, "(111)": 0.51}}, "PBEsol": {"rho_lambda_1e-16_ohm_m2": {"along a": 11.3, "along c": 1510.0, "mean": 16.8}, "mean_speed_1e5_m_s": 5.23, "ballistic_conductance_1e15_S_m2": {"(001)": 0.0399, "(100)": 0.589, "(110)": 0.55, "(101)": 0.529, "(111)": 0.521}}, "LAK": {"rho_lambda_1e-16_ohm_m2": {"along a": 11.6, "along c": 1800.0, "mean": 17.4}, "mean_speed_1e5_m_s": 5.6, "ballistic_conductance_1e15_S_m2": {"(001)": 0.0359, "(100)": 0.573, "(110)": 0.529, "(101)": 0.515, "(111)": 0.5}}, "HSE06": {"rho_lambda_1e-16_ohm_m2": {"along a": 12.1, "along c": 1430.0, "mean": 18.1}, "mean_speed_1e5_m_s": 7.28, "ballistic_conductance_1e15_S_m2": {"(001)": 0.0389, "(100)": 0.551, "(110)": 0.501, "(101)": 0.495, "(111)": 0.474}}, "r²SCAN with spin–orbit coupling": {"rho_lambda_1e-16_ohm_m2": {"along a": 11.5, "along c": 1720.0, "mean": 17.2}, "mean_speed_1e5_m_s": 5.51, "ballistic_conductance_1e15_S_m2": {"(001)": 0.0366, "(100)": 0.572, "(110)": 0.538, "(101)": 0.514, "(111)": 0.509}}}, "at_0_K": {"Hall_coefficient_1e-10_m3_C": {"r²SCAN": {"equal_mean_free_paths": {"field along a": 0.117, "field along c": -0.938, "mean": -0.235}, "equal_relaxation_times": {"field along a": -4.49, "field along c": -1.07, "mean": -3.35}}}, "largest_change_of_a_component_with_finer_meshes_and_sheets_in_r²SCAN": {"equal_mean_free_paths": {"1e-10_m3_C": 0.002, "percent_of_the_largest_component": 0.2}, "equal_relaxation_times": {"1e-10_m3_C": 0.01, "percent_of_the_largest_component": 0.2}}}, "copper_calculated_likewise": {"Hall_coefficient_at_295_K_1e-10_m3_C": {"with_the_phonons'_scattering": {"r²SCAN": -0.399, "PBEsol": -0.389, "RPBE": -0.477}, "equal_mean_free_paths": {"r²SCAN": -0.357, "PBEsol": -0.358, "LAK": -0.35, "HSE06": -0.375}, "equal_relaxation_times": {"r²SCAN": -0.452, "PBEsol": -0.453, "LAK": -0.444, "HSE06": -0.472}}, "transverse_magnetoresistance_at_100_T_nm_percent": {"r²SCAN": 0.027, "PBEsol": 0.027, "LAK": 0.027, "HSE06": 0.028}}, "structure_in_r²SCAN": {"conventional_cell": {"lengths_A": [4.0122, 4.0122, 8.2325], "angles_deg": [90.0, 90.0, 90.0]}, "primitive_vectors_A": [[4.0122, 0.0, 0.0], [0.0, 4.0122, 0.0], [0.0, 0.0, 8.2325]], "fractional_sites": [["La", 0.5, 0.0, 0.3483], ["La", 0.0, 0.5, 0.6517], ["Ni", 0.0, 0.0, 0.0], ["Ni", 0.5, 0.5, 0.0], ["P", 0.5, 0.0, 0.8778], ["P", 0.0, 0.5, 0.1222], ["O", 0.0, 0.0, 0.5], ["O", 0.5, 0.5, 0.5]]}, "notes_on_the_results": {"doubts": ["In HSE06 the program warned of a possible lower state, with a gap or unpaired spins, though true metals can get that warning too. None was searched for.", "For a field along at least one axis, the Hall coefficient's sign depends on the scattering.", "In r²SCAN its bands' parts of the mean Hall coefficient for equal paths nearly cancel, so unequal scattering could change even its sign.", "In r²SCAN its ρλ differs 150-fold between directions, so a polycrystal's Hall coefficient can lie far from this mean.", "In r²SCAN, PBEsol, LAK, HSE06 and r²SCAN with spin–orbit coupling it conducts so poorly in some direction that the Hall components with the current or the Hall voltage along it, and so their mean, may be numerically unsure."]}, "run_times": ["r²SCAN relaxation of the crystal, with a search for lower electronic states, in our DFT code (8 atoms): 157 s on 32 vCPUs (Intel Xeon).", "r²SCAN Fermi sheets at 295 K, with their orbits in a magnetic field, in our DFT code (8 atoms): 26 s on 16 vCPUs (AMD EPYC 9755).", "r²SCAN Fermi sheets at 0 K, with their orbits in a magnetic field, in our DFT code, 2 runs (8 atoms): 8 to 26 s each on 16 vCPUs (AMD EPYC, AMD EPYC 9R45).", "PBEsol Fermi sheets at 295 K, with their orbits in a magnetic field, in our DFT code (8 atoms): 59 s on 16 vCPUs (Intel Xeon).", "LAK Fermi sheets at 295 K, with their orbits in a magnetic field, in our DFT code (8 atoms): 33 s on 16 vCPUs (Intel Xeon).", "HSE06 Fermi sheets at 295 K, with their orbits in a magnetic field, in our DFT code (8 atoms): 160 s on 16 vCPUs (Intel Xeon).", "r²SCAN with spin–orbit coupling Fermi sheets at 295 K, with their orbits in a magnetic field, in our DFT code (8 atoms): 68 s on 16 vCPUs (AMD EPYC).", "r²SCAN Fermi sheets at 295 K, for the sum over their triangles, in our DFT code (8 atoms): 27 s on 16 vCPUs (AMD EPYC).", "PBEsol Fermi sheets at 295 K, for the sum over their triangles, in our DFT code (8 atoms): 43 s on 16 vCPUs (Intel Xeon).", "LAK Fermi sheets at 295 K, for the sum over their triangles, in our DFT code (8 atoms): 39 s on 16 vCPUs (AMD EPYC).", "HSE06 Fermi sheets at 295 K, for the sum over their triangles, in our DFT code (8 atoms): 235 s on 16 vCPUs (AMD EPYC).", "r²SCAN with spin–orbit coupling Fermi sheets at 295 K, for the sum over their triangles, in our DFT code (8 atoms): 393 s on 16 vCPUs (AMD EPYC).", "r²SCAN Fermi sheets at 0 K, for the sum over their triangles, in our DFT code (8 atoms): 57 s on 16 vCPUs (Intel Xeon)."]}